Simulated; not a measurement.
{"formula": "Ta2O5", "space_group": "C2", "property": "band gap's change with temperature", "method": {"name": "the non-adiabatic theory of Allen, Heine and Cardona, with r²SCAN's electrons and harmonic phonons from displaced atoms in a supercell", "program": "VASP 6.6.1, with our DFT code for the Born charges and the electronic permittivity; phonopy 4.13.0 to test the phonons; and our own scripts for the force constants", "known_error": "In our tests on tetrahedral group IV, III–V and II–VI semiconductors, 12 slopes near 300 K were typically 12% off measurement, mostly too gentle, and 15 zero-point shifts 40% off (most against the values in Miglio et al., arXiv:2011.12765), mostly too large in size, but other crystals may err far more: in LiH the method missed nearly all of the gap's measured fall from 0 to 300 K."}, "notes": ["The values leave out spin–orbit coupling.", "The remaining notes are on the crystal's structure and ground state.", "The gap in r²SCAN is typically 20 to 30% too narrow, by our tests."], "caution": "The crystal's structure or ground state is in some doubt; see the notes after the results.", "values": {"slope_at_300_K_meV_per_K": null, "zero_point_shift_meV": null, "shift_at_300_K_meV": null}, "structure": {"cell": {"a": 6.028, "b": 5.129, "c": 5.768, "beta": 118.21}, "sites": [["Ta", "4c", 0.1906, 0, 0.7938], ["O", "2a", 0, 0.7608, 0], ["O", "4c", 0.0751, 0.3295, 0.8522], ["O", "4c", 0.1751, 0.9763, 0.4597]], "relaxed_in": "r²SCAN", "starting_structure": "a calculated one from the Materials Project"}, "ground_state": {"method": "r²SCAN", "program": "our DFT code", "energy_above_hull_meV_per_atom": 413, "band_gap_eV": 2.87, "band_gap_with_spin_orbit_eV": 2.87, "magnetic_order": "none"}, "notes_on_the_results": {"notes": ["No shift is given. In r²SCAN it has an imaginary phonon, of 19i meV, away from Γ, so there are no harmonic vibrations to average over. That phonon's wave vector is (1, 0, 0), in the reciprocal axes of the cell that is given. Anharmonicity, which is left out, may still hold a warm crystal in this structure.", "The remaining notes are on the crystal's structure and ground state.", "The crystal lies 413 meV per atom above another structure of this formula, one built by analogy with a form of Nb₂O₅, in space group C2/c."]}, "run_times": {"this_property": ["Our DFT code, r²SCAN single point (7 atoms, 128 k-points): 7 s on 4 vCPUs (AMD EPYC).", "Our DFT code, r²SCAN DFPT permittivity and Born charges with their ground state (7 atoms, 128 k-points, further k-points of its own for the field's response): 6 s on 16 vCPUs (AMD EPYC).", "The learned potential PET-OMAD, relaxation, and quasi-harmonic phonons in supercells (7-atom unit cell): 2.2 min on 4 vCPUs (AMD EPYC).", "The learned potential PET-MAD, relaxation, and quasi-harmonic phonons in supercells (7-atom unit cell): 2.9 min on 4 vCPUs (AMD EPYC)."]}}